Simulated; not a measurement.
{"step": "SiCl* → Cl* + Si*", "covered_by": "Si*, 25 in the cell, or 23.4 a nm²", "face": "Rh(211)", "about": "Part of a network of reactions for the thermal atomic layer deposition of Rh on itself. The slab was cut from the crystal at rev-vdW-DF2's lattice (a = 3.811 Å), and is 8.4 Å thick, with its lowest 50% of atoms held. It has (111) terraces three atoms wide, between (100) steps. In rev-vdW-DF2's tests of this slab with Cl, CO and an adatom, a finer k-mesh than the energies' moved an energy of adsorption by up to 0.02 eV (1.3%), a wider cell (where the site was the same) by 0.006 eV (0.4%), and more held layers by 0.03 eV (1.7%), where the percentages are of those energies' mean size. The clean slab has no moment in rev-vdW-DF2, but r²SCAN+rVV10 has a magnetic state that is 2 meV an atom lower, which isn't used.", "method": "Plane-wave PAW DFT in our DFT code. rev-vdW-DF2 made the structures and vibrations, from starts that learned potentials proposed, and r²SCAN+rVV10, optB88-vdW and RPBE are single points on those structures. optB88-vdW is close kin to rev-vdW-DF2, so their agreement shows little. RPBE has no dispersion, so it binds large fragments too weakly, to the slab and to each other. A star marks what is adsorbed. Energies are electronic, with no zero-point energy unless they say so. PET-MAD ran with D3 dispersion. The slab is Rh72, with its lowest 36 atoms held, in a cell of 1.07 nm² by 27.5 Å, with a dipole correction. Its k-mesh is 2×2 shifted for structures and 3×3 for energies, which are extrapolated from a Gaussian smearing of 0.2 eV. Each energy had a search for lower electronic states. rev-vdW-DF2's also tested for a magnet, and the other methods have spin only where it found one. In a bond or a structure the slab's atoms are marked (s) and the layer's (l), and z is from the slab's highest atom under the layer alone. Atoms count as bonded within 1.22 times the sum of their covalent radii plus 0.1 Å, and hollows of different stacking aren't told apart. Wavenumbers are with the slab held still, so by the reduced mass the stretch of a bond to one of its atoms is too low, by up to about half where that atom is much the lighter. The layer is held still too, so the stretch of a heavy atom's bond to one of its light atoms can be several times too low. The layer serves as the surface. Its atoms stay near their places in the lowest arrangement found in which all touch the slab, and none of the slab's moves by over about 1.8 Å. Each energy is taken against that layer alone. Whatever the equation names is added to the whole layer. Whether such a layer would form, or last at a process's temperature, isn't tested here. Each reactant and product is at its lowest found, in a cell of its own with the whole layer.", "the_layer_alone_in_rev-vdW-DF2": {"copies_by_their_bonds": {"Si to 1 Rh": 9, "Si to 3 Rh": 5, "Si to 2 Rh": 5, "Si to 5 Rh": 4, "Si to 6 Rh": 2}, "contacts_of_bonding_length_between_copies": {"Si–Si": 55}, "copies_under_a_slab_atom": 2, "it_rebuilds_the_face": "It moves atoms of the slab by up to about 1.8 Å."}, "search": "The learned potential PET-MAD began 18 scans and 40 guesses with the bonds half made, and refined the lowest. Another search began from a low pose of SiCl* that DFT had relaxed, and DFT also tried pulling that apart. DFT tried only the lowest few paths, and a lower one may exist. Moves between sites are taken to be faster than the step.", "known_errors": ["Against 15 barriers of small molecules on Ru, Rh, Ir and NiAl, derived from measurements (three are those of functionals that match molecular beams, one of them RPBE), the mean absolute error was 0.41 eV (46% of the mean size) in rev-vdW-DF2, 0.50 (55%) in r²SCAN+rVV10, 0.35 (39%) in optB88-vdW and 0.16 (18%) in RPBE. On average rev-vdW-DF2 put the 7 from the gas 0.56 eV (77%) too low, the 5 splittings on the surface 0.29 eV (31%) too low and the 3 recombinations 0.28 eV (22%) too high. In rev-vdW-DF2, 29 differences between them of over 0.2 eV (0.87 on average) were 58% off, and 86% had the right sign. So rev-vdW-DF2 missed our pass mark (0.2 eV and 25%, with differences under 50% off and 85% right in sign). RPBE met it. Trends between faces are barely tested. No measured case had a halogen, a precursor or a large ligand, or was on Mo or a silicide.", "That check is of clean faces. Among spectators only two values were checked, water's binding among O on Ru and CO's barrier to burning among O on Rh (with 0.44 of a layer, against the measured 0.5), and the mean absolute error was 0.18 eV (20% of the mean size) in rev-vdW-DF2, 0.33 (37%) in r²SCAN+rVV10, 0.18 (21%) in optB88-vdW and 0.27 (30%) in RPBE. These are too few for a pass.", "A lower arrangement may exist. A fragment that is no step's reactant has seldom had such a start.", "Of 161 random states and tops on covered faces, a search twice as long from another seed found one lower by over 0.1 eV for 29 (18%), by 1.12 eV at most, and only a higher one for 25. It found one for 1 of the 2 that had none.", "In 14 random cases with no spin in the narrower cells, VASP's r²SCAN+rVV10 gave the saddles' heights over their two ends within 0.008 eV of this program's on average (1.0% of their mean size), and 0.04 eV at worst."], "outcome": "On the lowest proposed path DFT couldn't converge this step's saddle, so the barrier is only an estimate, which may be too high or too low. The top is no stationary point: DFT relaxed it with its reacting coordinates held where PET-MAD's path was highest, and with springs on any other bond within the adsorbate that was about to part. Its distances from the slab were held too, as a first relaxation slid away from that point or was otherwise unsound. ", "top_above_the_reactants_eV": {"clean": {"rev-vdW-DF2": 0.48, "r²SCAN+rVV10": 0.52, "optB88-vdW": 0.5, "RPBE": 0.67}}, "in_rev-vdW-DF2": {"apart": {"SiCl*": "Si to 1 Rh and 3 Si", "Cl*": "Cl to 1 Si"}, "at_the_top": {"bonds_to_the_slab_Å": {"Si1–Si(l)": [2.31, 2.36, 2.42, 2.52]}, "bader_charge_e": -0.44, "bader_charges_e": {"Si1": 0.17, "Cl2": -0.61}, "work_function_eV": {"the_layer_alone": 4.73, "with_it": 5.17}, "wavenumbers_cm-1": "149i 62 123 170 336 369", "structure_Å": "Si1 0.00 0.00 1.95; Cl2 -1.98 -0.34 3.84; Si(l) 0.14 -2.35 1.81; Si(l) 1.27 0.58 -0.14; Si(l) 1.75 1.55 2.56; Si(l) -2.06 0.42 1.00"}}, "notes": ["The equation's Si* is a further atom on the whole layer, which is often bound more weakly than the layer's own, and its coverage isn't the layer's."], "doubts": ["Some of these results are doubtful; see the notes after them."], "notes_on_the_results": {"doubts": ["SiCl* moves distant atoms of the slab or the layer by up to 1.56 Å, so its energy may include a change of the face itself.", "In rev-vdW-DF2 2 of 3 starts of SiCl* didn't stay as they were. The lowest of those moved an atom of the surface by 2.6 Å, 3.32 eV below the given state, which may be short-lived.", "Cl* moves distant atoms of the slab or the layer by up to 1.39 Å, so its energy may include a change of the face itself.", "In rev-vdW-DF2 1 of 4 starts of Cl* didn't stay as they were. The lowest of those moved an atom of the surface by 1.9 Å, 2.07 eV below the given state, which may be short-lived.", "The top moves distant atoms of the slab or the layer by up to 0.94 Å, so its energy may include a change of the face itself."]}, "run_times": ["a search for a fragment's layers with the learned potential PET-MAD (97 atoms): 4,339 s on 16 vCPUs (AMD EPYC).", "anneals by molecular dynamics, and relaxations with a learned potential, and not DFT (97 atoms): 115 s on one shared H100.", "relaxations with a learned potential, and not DFT (97 atoms): 2 s on one shared H100.", "rev-vdW-DF2 relaxation of a slab in our DFT code, 5 runs (97 atoms): 125 to 402 s each on 16 vCPUs (AMD EPYC, Intel Xeon).", "rev-vdW-DF2 single point on a slab in our DFT code, with a search for lower electronic states, 6 runs (97 to 99 atoms): 32 to 852 s each on 16 vCPUs (AMD EPYC, Intel Xeon).", "a search for a fragment's poses with the learned potential PET-MAD (99 atoms): 493 s on 16 vCPUs (Intel Xeon).", "a search for a step's saddles with the learned potential PET-MAD, 2 runs (99 atoms): 2,269 to 2,536 s each on 16 vCPUs (AMD EPYC).", "rev-vdW-DF2 search for a saddle and its ends in our DFT code, with the learned potential PET-MAD choosing the steps, 4 runs (99 atoms): 812 to 7,982 s each on 16 vCPUs (AMD EPYC, Intel Xeon).", "r²SCAN+rVV10 single point on a slab in our DFT code, with a search for lower electronic states, 3 runs (97 to 99 atoms): 192 to 364 s each on 16 vCPUs (AMD EPYC).", "optB88-vdW single point on a slab in our DFT code, with a search for lower electronic states, 3 runs (97 to 99 atoms): 71 to 236 s each on 16 vCPUs (AMD EPYC, Intel Xeon).", "RPBE single point on a slab in our DFT code, with a search for lower electronic states, 3 runs (97 to 99 atoms): 57 to 64 s each on 16 vCPUs (AMD EPYC, Intel Xeon).", "rev-vdW-DF2 relaxation of a held top in our DFT code, with the learned potential PET-MAD choosing the steps, 2 runs (99 atoms): 510 to 1,027 s each on 16 vCPUs (Intel Xeon).", "rev-vdW-DF2 force constants of an adsorbate by finite differences in our DFT code (99 atoms): 297 s on 16 vCPUs (Intel Xeon)."]}